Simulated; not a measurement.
{"reaction": "Ti(OMe)4(SMe2) → Ti(OMe)4 + Me2S", "what": "Loss of SMe2 from (dimethyl sulfide)tetramethoxotitanium as a neutral molecule, in the gas", "ligands": {"OMe": "methoxo", "SMe2": "dimethyl sulfide"}, "about": "Each species is calculated as one uncharged molecule in vacuum, in its lowest form found, whatever its form in a real solid, liquid or vapour. Molecules are chosen to fill series, and some have never been made.", "series": ["Loss of SMe2 from M(OMe)4(SMe2) as a neutral molecule, in the gas", "Loss of L from Ti(OMe)4L as a neutral molecule, in the gas", "Loss of SMe2 from Ti(SMe2)Z4 as a neutral molecule, in the gas"], "method": {"program": "The DFT code, in Gaussian basis sets, with all electrons and scalar relativity (X2C).", "structures": "Shapes, conformers and spins were searched with the learned potential OrbMol-v2. The lowest few of each spin were then relaxed in PBE0-D3(BJ), which also gave the harmonic vibrations. That used x2c-TZVPPall on C and H, and the energies' basis on other atoms.", "energies": "Single points on those structures, each with a search for lower electronic states, in x2c-TZVPPall (quadruple zeta from K on) with added diffuse functions, and with no counterpoise correction. Open shells are unrestricted, and so is a singlet where that lowers it. Each species has the spin that is lowest in ωB97M-V, which is the main method. ωB97M(2) is a double hybrid.", "CCSD(T)": "On restricted Hartree–Fock orbitals, in x2c-TZVPPall, plus MP2's change on going to x2c-QZVPPall with added diffuse functions. Hf to Hg instead have cc-pwCVTZ-PP and cc-pwCVQZ-PP, with core potentials. The valence is correlated, with any shells just under it, and the rest is frozen. It isn't extrapolated to a complete basis.", "thermal_terms": "An ideal gas at 1 bar, of rigid rotors with PBE0-D3(BJ)'s unscaled harmonic vibrations. The entropy of modes under about 100 cm⁻¹ is damped by Grimme's formula. Only one conformer counts, so entropies and free energies of floppy molecules are rough. All the methods share these terms, and the spin–orbit shift.", "charges_and_bond_orders": "Intrinsic charges and spin populations come from the DFT code's own form of intrinsic atomic orbitals, and bond orders are Wiberg–Mayer indices in similar orbitals.", "spin_orbit_coupling": "Only degenerate radicals' first-order lowering is counted, from their PBE0 orbitals, or for a free atom from the DFT code's built-in PBE atom."}, "check_against_measurements": "This reaction counts as unchecked, as the check had too few cases like it. On 25 measured binding enthalpies of neutral ligands (mostly CO on transition metals, and amines and ethers on group 13), ωB97M-V is off by a mean of 13 kJ/mol (12%), and misses the marks that were set beforehand.", "check_of_the_search": "Of 139 random reactions that were searched again, with 2.5 times the effort and other random starts, 0 of 263 species and 2 of 32 saddles came out over 4 kJ/mol lower. The largest fall in a barrier was 41 kJ/mol (13%). The reaction enthalpies moved by a mean of 0.1 kJ/mol (0.04%). That leaves out 1 whose repeat hadn't ended.", "products_less_reactants": {"enthalpy_at_298_K_kJ_per_mol": {"ωB97M-V": 31.9, "PBE0-D3(BJ)": 31.1, "r²SCAN-D4": 33.6, "ωB97M(2)": 34.8, "CCSD(T)": 37.6}, "agreement": "The 5 values agree on its sign. They span 7 kJ/mol, or 21% of ωB97M-V's.", "its_parts_kJ_per_mol": {"ωB97M-V electronic energy": 36.6, "spin–orbit shift": 0.0, "PBE0-D3(BJ) zero-point energy": -5.0, "heating to 298 K": 0.3}, "PBE0-D3(BJ)_entropy_at_298_K_J_per_mol_K": 169, "ωB97M-V_Gibbs_energy_at_1_bar_kJ_per_mol": {"298 K": -19, "500 K": -52, "700 K": -85}, "D3(BJ)_dispersion's_part_of_PBE0's_value_kJ_per_mol": 24.0}, "the_broken_bond_in_PBE0-D3(BJ)": {"ligand": "SMe2", "distances_Å": {"Ti–S": 2.823}, "bond_order": 0.21, "relaxed_force_constant_N_per_m": 23, "ligand's_intrinsic_charge_e": 0.13, "ligand's_Bader_charge_e": 0.07, "electronic_energy_to_part_the_unrelaxed_fragments_kJ_per_mol": 62, "their_relaxation_afterwards_kJ_per_mol": {"the rest": -25, "the ligand": -1}}, "ceilings_on_the_rate": {"method": "A rough ceiling, as no path was searched: the equilibrium constant, times the rate at which the two products would rejoin if every collision of hard spheres 5 Å across did so, and at most kT/h. A barrier to rejoining, a change of spin or the need to line up makes the real rate lower, perhaps by powers of ten. It's the forward rate alone, in the high-pressure limit, so a small molecule at a reactor's pressure can be far slower, and a surface far faster. The rates aren't checked against measurements, and an error of 10 kJ/mol changes one 8-fold at 300 °C. The methods share their entropies, whose error can be tenfold too, and isn't in the spread.", "200 °C": "In every method it's at the cap that kT/h sets, 10^13.0 per s, so the energies don't limit it.", "300 °C": "In every method it's at the cap that kT/h sets, 10^13.1 per s, so the energies don't limit it.", "400 °C": "In every method it's at the cap that kT/h sets, 10^13.1 per s, so the energies don't limit it."}, "species": [{"species": "Ti(OMe)4(SMe2)", "name": "(dimethyl sulfide)tetramethoxotitanium", "formula": "C6H18O4STi", "spin": "singlet", "starts_relaxed": {"by the learned potential": 56, "by DFT, until clearly higher": 4}, "in_PBE0-D3(BJ)": {"bonds_to_the_centre": [{"ligand": "OMe", "count": 1, "distances_Å": {"Ti–O": 1.832}, "bond_order": 0.86, "relaxed_force_constant_N_per_m": 300, "ligand's_intrinsic_charge_e": -0.43}, {"ligand": "OMe", "count": 3, "distances_Å": {"Ti–O": 1.809}, "bond_order": 0.93, "relaxed_force_constant_N_per_m": 305, "ligand's_intrinsic_charge_e": -0.4}, {"ligand": "SMe2", "count": 1, "distances_Å": {"Ti–S": 2.823}, "bond_order": 0.21, "relaxed_force_constant_N_per_m": 23, "ligand's_intrinsic_charge_e": 0.13}], "angles_degrees": {"O–Ti–O": [100, 115, 116, 120], "O–Ti–S": [78, 80, 81, 178]}, "centre's_charge_e": {"intrinsic": 1.48, "Bader": 2.31}, "dipole_moment_D": 0.97, "highest_filled_level_eV": -6.66, "orbital_gap_eV": 6.0, "zero_point_energy_kJ_per_mol": 640.5, "entropy_at_298_K_J_per_mol_K": 635, "strongest_harmonic_infrared_bands_[cm⁻¹,km/mol]": [[600, 257], [1147, 599], [1163, 281], [1185, 466], [2995, 344]], "atoms_Å": "Ti 0.000 0.000 0.000; C 0.518 2.838 0.713; O 0.869 1.493 0.608; H -0.505 3.015 0.362; H 1.195 3.458 0.115; H 0.586 3.171 1.755; C -0.326 -2.577 1.626; O -0.406 -1.243 1.250; H 0.600 -3.039 1.266; H -0.353 -2.664 2.717; H -1.167 -3.150 1.219; C -0.145 -0.388 -2.942; O 0.441 -0.523 -1.684; H 0.492 0.216 -3.597; H -1.126 0.095 -2.875; H -0.272 -1.372 -3.405; C -2.927 0.566 0.184; O -1.632 0.691 -0.313; H -3.267 1.517 0.607; H -3.615 0.286 -0.620; H -2.974 -0.199 0.967; C 3.511 0.070 -0.636; S 2.583 -1.073 0.385; C 2.995 -0.448 2.014; H 3.209 1.091 -0.402; H 3.251 -0.154 -1.669; H 4.583 -0.063 -0.488; H 2.686 0.594 2.089; H 2.434 -1.041 2.736; H 4.061 -0.556 2.210"}}, {"species": "Ti(OMe)4", "name": "tetramethoxotitanium", "formula": "C4H12O4Ti", "spin": "singlet", "starts_relaxed": {"by the learned potential": 32, "by DFT, until clearly higher": 2}, "in_PBE0-D3(BJ)": {"bonds_to_the_centre": [{"ligand": "OMe", "count": 4, "distances_Å": {"Ti–O": 1.792}, "bond_order": 0.96, "relaxed_force_constant_N_per_m": 346, "ligand's_intrinsic_charge_e": -0.38}], "angles_degrees": {"O–Ti–O": [109, 110]}, "centre's_charge_e": {"intrinsic": 1.51, "Bader": 2.32}, "dipole_moment_D": 0.08, "highest_filled_level_eV": -7.65, "orbital_gap_eV": 7.07, "zero_point_energy_kJ_per_mol": 436.7, "entropy_at_298_K_J_per_mol_K": 522, "strongest_harmonic_infrared_bands_[cm⁻¹,km/mol]": [[644, 595], [1167, 660], [1192, 1171], [3005, 403], [3076, 275]], "atoms_Å": "Ti 0.000 0.000 0.000; C -1.435 -0.094 2.677; O -1.194 -0.239 1.314; H -0.596 0.398 3.181; H -2.335 0.509 2.838; H -1.592 -1.073 3.140; C 0.354 -2.254 -2.008; O 0.362 -1.560 -0.803; H 1.362 -2.606 -2.247; H 0.006 -1.621 -2.831; H -0.305 -3.126 -1.939; C -1.805 1.880 -1.556; O -0.682 1.138 -1.204; H -2.161 1.580 -2.547; H -1.558 2.946 -1.591; H -2.620 1.736 -0.839; C 2.861 0.397 0.924; O 1.514 0.661 0.696; H 3.149 -0.582 0.526; H 3.071 0.407 1.998; H 3.481 1.162 0.447"}}, {"species": "Me2S", "name": "dimethyl sulfide", "formula": "C2H6S", "smiles": "CSC", "spin": "singlet"}], "run_times": ["search over shapes, conformers and spins, with the learned potential OrbMol-v2, 3 runs (9 to 30 atoms): 14 to 661 s each on 4 vCPUs (AMD EPYC).", "PBE0-D3(BJ) relaxations and vibrations, in the DFT code (30 atoms): 566 s on 16 vCPUs (AMD EPYC).", "single points in four functionals, with PBE0's charges and bond orders, in the DFT code (30 atoms): 201 s on 16 vCPUs (AMD EPYC).", "PBE0-D3(BJ) relaxations and vibrations, in the DFT code (21 atoms): 201 s on 8 vCPUs (AMD EPYC).", "single points in four functionals, with PBE0's charges and bond orders, in the DFT code (21 atoms): 91 s on 8 vCPUs (AMD EPYC).", "PBE0-D3(BJ) relaxations and vibrations, in the DFT code (9 atoms): 12 s on 4 vCPUs (AMD EPYC).", "single points in four functionals, with PBE0's charges and bond orders, in the DFT code (9 atoms): 29 s on 4 vCPUs (AMD EPYC).", "CCSD(T) in a triple-zeta basis, and MP2 in a quadruple-zeta one, in the DFT code (30 atoms): 47 s on one H200.", "CCSD(T) in a triple-zeta basis, and MP2 in a quadruple-zeta one, in the DFT code (21 atoms): 356 s on 32 vCPUs (AMD EPYC).", "CCSD(T) in a triple-zeta basis, and MP2 in a quadruple-zeta one, in the DFT code (9 atoms): 10 s on 8 vCPUs (AMD EPYC).", "PBE0-D3(BJ) single points of the two unrelaxed fragments, in the DFT code (21 atoms): 17 s on 8 vCPUs (AMD EPYC)."]}